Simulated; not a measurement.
{"formula": "ZnTlSb", "space_group": "Pnma", "property": "refractive index and optical absorption", "method": {"name": "r²SCAN with spin–orbit coupling, by independent particles, with the shift that would give HSE06's gap without the coupling, and without excitons, local fields or phonons", "program": "dft", "known_error": "In our tests it missed 15 measured gaps of compounds of Tl, Pb or Bi by 0.4 eV on average, mostly too low, and eight refractive indices were 4% too high."}, "notes": ["Each transition is smeared by 0.1 eV, which limits how well an onset is placed.", "The remaining notes are on the crystal's structure and ground state.", "With spin–orbit coupling a gap in r²SCAN+rVV10 is usually too narrow, so it needn't be nearer the real one than the gap without."], "caution": "The crystal's structure or ground state is in some doubt; see the notes after the results.", "structure": {"cell": {"a": 8.692, "b": 4.705, "c": 7.427}, "sites": [["Zn", "4c", 0.1577, 0.25, 0.0892], ["Tl", "4c", 0.4841, 0.25, 0.8365], ["Sb", "4c", 0.3262, 0.25, 0.3966]], "relaxed_in": "r²SCAN+rVV10", "starting_structure": "a calculated one, made by putting other elements into a structure from the Materials Project or the Crystallography Open Database and relaxing it with the learned potential PET-OMat"}, "values": {"refractive_index_at_long_wavelengths": 6.23, "electronic_permittivity": 38.8, "refractive_index_at_589_nm": 5.78, "refractive_index_at_589_nm_by_polarisation": {"along a": 6.0, "along b": 5.19, "along c": 6.18}, "birefringence_at_long_wavelengths": 1.111, "birefringence_at_589_nm": 0.988, "abbe_number": null, "onset_of_direct_absorption_at_1_per_μm_eV": 0.51, "onset_above_band_gap_eV": 0.4, "onset_of_direct_absorption_at_10_per_μm_eV": 0.85, "direct_absorption_at_589_nm_per_μm": 86, "efficiency_of_an_ideal_solar_cell_0.5_μm_thick_by_direct_absorption_percent": 0.2}, "ground_state": {"method": "r²SCAN+rVV10", "program": "dft", "energy_above_hull_meV_per_atom": 0, "magnetic_order": "none"}, "notes_on_the_results": {"notes": ["Every transition is moved up by 0.16 eV, which without the coupling would make the least direct gap 0.55 eV, as in HSE06. The coupling narrows r²SCAN's least direct gap by 0.12 eV, to 0.27 eV, which the shift makes 0.43 eV. It narrows r²SCAN's band gap by 0.25 eV, and the same change turns the 0.36 eV in HSE06 into 0.11 eV.", "Some polarisation reaches 1 per μm at 0.45 eV, and at 0.53 eV all of them do, a spread of 0.09 eV. By axis, it is first reached at 0.53 eV along a, 0.50 eV along b and 0.45 eV along c.", "Up to 7 eV, the mean ε₂, smoothed by 0.1 eV, has a peak of 48 at 2.2 eV.", "Light of 589 nm lies above the direct gap, so the index there is the real part of a complex one, which we haven't tested and which can change fast with the wavelength. The mean index doesn't rise from 656 nm to 486, where it is 5.91 and 4.07, so it has no Abbe number.", "Sunlight (AM1.5G) offers 69.0 mA/cm² above the band gap of 0.11 eV, of which a film 500 nm thick on a mirror, with no reflection at its front, absorbs 65.8 by direct transitions. With only the radiative loss of a perfect absorber with that gap, a film's efficiency would be 0.2%.", "Without the coupling, by the same functional and shift, absorption would reach 1 per μm at 0.67 eV, which is 0.31 eV above its band gap of 0.36 eV; the spread between polarisations would be 0.18 eV; at 589 nm the absorption would be 80 per μm and the index 5.88; a film's efficiency would be 6.8%.", "The onsets share the error of HSE06's gap. In our tests on 27 semiconductors to which it gave under 1 eV, HSE06 missed the measured gap by 0.2 eV on average.", "The remaining notes are on the crystal's structure and ground state.", "In r²SCAN+rVV10, a gap as narrow as this crystal's is often half the real one, or less."]}, "run_times": {"this_property": ["r²SCAN single point, 2 runs (12 atoms): 20 s (45 k-points) and 25 s (144 k-points) on 4 vCPUs (Intel Xeon).", "r²SCAN single point with band energies, 2 runs (12 atoms, 90 k-points): 13 s (bands at 56 k-points) and 16 s (bands at 112 k-points) on 16 vCPUs (Intel Xeon).", "r²SCAN single point with band energies (12 atoms, 90 k-points, bands at 14 k-points): 29 s on 4 vCPUs (Intel Xeon).", "HSE06 single point with band energies, 3 runs (12 atoms, 54 k-points): from 36 s (bands at 9 k-points) to 45 s (bands at 13 k-points) on 16 vCPUs (Intel Xeon), summing to 2.0 min.", "r²SCAN+SOC single point with band energies (12 atoms, 54 k-points, with a search for the band edges over many further k-points): 19 s on 16 vCPUs (Intel Xeon).", "r²SCAN+SOC ground state and band symmetries (12 atoms, 96 k-points): 2.9 min on 16 vCPUs (Intel Xeon).", "r²SCAN+SOC single point with independent-particle optics (12 atoms, 72 k-points, 1,944-point k-mesh for the optics, 272 bands): 11 min on 16 vCPUs (Intel Xeon).", "r²SCAN single point with independent-particle optics (12 atoms, 72 k-points, 1,944-point k-mesh for the optics, 136 bands): 97 s on 16 vCPUs (Intel Xeon).", "r²SCAN single point with independent-particle optics (12 atoms, 108 k-points, 136 bands, k·p interpolation between the k-points): 85 s on 4 vCPUs (Intel Xeon).", "Together these used 5.1 vCPU-hours."]}}